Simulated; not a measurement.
{"defect": "interstitial H", "place": "4.7 Å into the amorphous Al₂O₃ from interface 2, amorphous ZrO₂ over amorphous Al₂O₃", "stack": "amorphous ZrO₂ on amorphous Al₂O₃", "series": ["interstitial H in a stack of amorphous ZrO₂ on amorphous Al₂O₃, by its depth at interface 2, amorphous ZrO₂ over amorphous Al₂O₃"], "model": "The clean cell has 250 atoms and is 11.0 × 11.0 Å in the plane. It repeats 12 Å of amorphous ZrO₂ and 11 Å of amorphous Al₂O₃, with no vacuum. The periodic stack has 12 Å of amorphous ZrO₂ and 11 Å of amorphous Al₂O₃, with two abrupt interfaces and no hydrogen. Both glasses were melted and quenched together, with walls to keep their cations from mixing, on the learned potential NEP89, and then annealed on the learned potential PET-MAD, while a restraint kept the layers from polarising along the normal. This one was chosen from 8 that r²SCAN relaxed, by their energies, gaps, built-in fields and odd coordinations. It was made with Hf, of which Zr then replaced all. r²SCAN aged it by keeping whichever of 294 local disturbances lowered it, and relaxed its atoms and its period at a fixed area. The glass rearranged a little on that replacement, with atoms moving by up to 1.3 Å. It is one model of many possible local structures.", "method": "Plane-wave PAW DFT in our DFT code, with waves that fade out about a cutoff of 510 eV and end at 561, the one k-point (¼, ¼, ¼) and 0.01 eV of Gaussian smearing. The meta-GGA r²SCAN and the screened hybrid HSE06 each relaxed all the atoms, at a fixed lattice. The learned potential PET-MAD, which knows no charge, relaxed 70 starts near this site and proposed 30 forms. Rough neutral single points, and then the relaxed states' orbitals, suggested which charges could be stable with the Fermi level between about 0.0 and 5.7 eV on HSE06's scale below. No charge past ±4 was tried, nor past ±2 in a cell that differs from the clean one only by an O atom or an added H. r²SCAN relaxed the likeliest forms, and some that were built by rule, with the charge +1, 0 or −1. In each charge that it held, it also relaxed any new form among the lowest two that another learned potential found from those forms and 32 or more distortions. That search had two rounds, whose starts and forms are counted together, repeats included. The second had more and other distortions, and handed up to twice as many forms to r²SCAN. HSE06 relaxed the lowest of them and further starts, with the charge +1, 0 or −1. Each charge's lowest state was then solved again, in every functional, with a free spin and a search for lower electronic states. A charge counts only if it stays at the defect. Its periodic images are removed by this study's own solution of Komsa and Pasquarello's model, with a Gaussian charge and a fitted dipole between layers of calculated permittivity, lined up at the far atoms. As a check, HSE06 relaxed each state again in a cell of twice the area, without that search. A layer's band edges are calculated apart, in the same functional on a k-mesh, and lined up by the potential at its inner atoms. They are the bulk material's, and lack a thin layer's confinement, though a monolayer's are those of the lone sheet. A crystal's have r²SCAN's shift from spin–orbit coupling, which nothing else has, and a glass's lie in the tails of its bands. No energy has vibrations or temperature.", "known_errors": "Against 10 measured levels of dangling bonds at Si and SiC under SiO₂, HSE06 was 0.58 eV off on average (28% of the gap). That failed our check, as it did no better between like cases than predicting no change. On Si its +1/0 levels were on average 0.31 eV too low (28%), and its 0/−1 levels 0.13 eV too high (12%). On SiC those of a C adatom over a second-layer C, which may not be the measured centre, were 2.01 eV too high (62%). Against 46 measured levels of main-group defects in bulk crystals, placed in the middle of such stacks' channels, HSE06 gave a value for 43, and was 0.13 eV off on average (7% of the gap). That missed our marks, but beat predicting no change between like cases. Against 24 measured levels of transition metals placed likewise, HSE06 was 0.18 eV off on average (13% of the gap). That passed our check. Against 9 measured levels in insulators, which are less surely assigned, HSE06 gave a value for 7, and was 0.54 eV off on average (8% of the insulator's calculated gap), mostly too low. That missed our marks, but beat predicting no change between like cases. Against 36 measured valence offsets at insulators, HSE06 was 0.73 eV off on average (36% of their size), mostly too low. That missed our marks, but beat predicting no change between like cases. HSE06's isotropic hyperfine couplings were a median of 22% from 9 measured ones. That missed our marks, but beat predicting no change between like cases. A 4×4 k-mesh moved r²SCAN's formation energies of seven defects by up to 0.03 eV (about 1%) in a stack on Si that is 12 Å wide, and a Si vacancy's by 0.18 eV (about 5%) in one of 11 Å. The search for forms had one round unless the method says two, and it can miss a lower one, above all in a glass. After one round, a harder search put some charge over 0.1 eV lower in r²SCAN in 18 of 70 random defects, by 0.55 eV on average (19% of those formation energies) and up to 1.3. After two, a third round did so in 8 of 50 others, by 0.47 eV on average (23% of those formation energies) and up to 1.0. A state with fewer than two unpaired electrons had our DFT code's light search for lower electronic states, and its standard one lowered none of 180 such states. In 139 defects, VASP's r²SCAN levels on the same structures differed by 0.02 eV on average (0.8% of the first layer's HSE06 gap).", "notes": ["In charge +1 it lies 5.5 Å into the amorphous Al₂O₃ from interface 1, amorphous ZrO₂ under amorphous Al₂O₃.", "In HSE06 the valence band of amorphous Al₂O₃ reaches into the gap of amorphous ZrO₂, to 0.24 eV, so a level or a Fermi level under that lies in that band.", "At a level outside the gap of amorphous ZrO₂, one of the two charges would in time give its carrier to those bands. It stays at the defect here, since this thin cell's gap is wider or its own atoms hold it."], "conventions": "Edges, levels and orbitals count from each functional's own valence edge of amorphous ZrO₂, where that layer comes nearest to the defect. A formation energy has the Fermi level there, and exchanges atoms with H₂ molecules. Atoms keep their numbers in the clean stack. The near atoms' places count from the defect's centre, with z across the layers. Each is at its periodic image nearest that, so a bond may cross the cell's edge. An IAO charge is an atom's charge in our DFT code's intrinsic atomic orbitals. A distortion includes any shift of whole layers against each other, which so small a cell can exaggerate.", "band_edges_eV": {"HSE06": {"amorphous ZrO₂": {"valence": 0.0, "conduction": 5.06}, "amorphous Al₂O₃": {"valence": 0.24, "conduction": 5.68}}, "HISS": {"amorphous ZrO₂": {"valence": 0.0, "conduction": 5.85}, "amorphous Al₂O₃": {"valence": 0.16, "conduction": 6.67}}, "TASK": {"amorphous ZrO₂": {"valence": 0.0, "conduction": 4.67}, "amorphous Al₂O₃": {"valence": 0.32, "conduction": 6.44}}, "r²SCAN": {"amorphous ZrO₂": {"valence": 0.0, "conduction": 3.99}, "amorphous Al₂O₃": {"valence": 0.36, "conduction": 4.74}}}, "lowest held charges as the Fermi level rises through the gap of amorphous ZrO₂": {"HSE06": ["+1", "−1"], "HISS": ["+1", "−1"], "TASK": ["+1", "−1"], "r²SCAN": ["+1", "−1"]}, "charge_transition_levels": [{"charges": "+1/0", "eV": {"HSE06": 5.52, "HISS": 6.16, "TASK": 5.01, "r²SCAN": 4.54}, "against amorphous ZrO₂": {"over the conduction edge": ["HSE06", "HISS", "TASK", "r²SCAN"]}, "in_HSE06": {"both_charges_can_be_the_lowest": false, "mass_weighted_distortion_angstrom_root_u": 3.9, "note": "The two charges differ in their bonds, so the distortion and any relaxation energy include that rebonding, which may have a barrier.", "from the edges of amorphous ZrO₂, eV": {"over_valence": 5.52, "under_conduction": -0.45}, "from the edges of amorphous Al₂O₃, eV": {"over_valence": 5.28, "under_conduction": 0.16}, "at the fixed atoms of charge 0": {"vertical_level_eV": 0.73, "relaxation_energy_eV": 4.79}, "eV in a cell of twice the area": 5.57}}, {"charges": "+1/−1", "eV": {"HSE06": 3.87, "HISS": 4.46, "TASK": 3.33, "r²SCAN": 3.08}, "against amorphous ZrO₂": {"in the gap": ["HSE06", "HISS", "TASK", "r²SCAN"]}, "in_HSE06": {"both_charges_can_be_the_lowest": true, "mass_weighted_distortion_angstrom_root_u": 8.4, "note": "The two charges differ in their bonds, so the distortion and any relaxation energy include that rebonding, which may have a barrier.", "from the edges of amorphous ZrO₂, eV": {"over_valence": 3.87, "under_conduction": 1.19}, "from the edges of amorphous Al₂O₃, eV": {"over_valence": 3.63, "under_conduction": 1.81}, "eV in a cell of twice the area": 3.92}}, {"charges": "0/−1", "eV": {"HSE06": 2.22, "HISS": 2.76, "TASK": 1.64, "r²SCAN": 1.62}, "against amorphous ZrO₂": {"in the gap": ["HSE06", "HISS", "TASK", "r²SCAN"]}, "in_HSE06": {"both_charges_can_be_the_lowest": false, "mass_weighted_distortion_angstrom_root_u": 6.6, "note": "The two charges differ in their bonds, so the distortion and any relaxation energy include that rebonding, which may have a barrier.", "from the edges of amorphous ZrO₂, eV": {"over_valence": 2.22, "under_conduction": 2.84}, "from the edges of amorphous Al₂O₃, eV": {"over_valence": 1.98, "under_conduction": 3.45}, "at the fixed atoms of charge 0": {"vertical_level_eV": 5.22, "relaxation_energy_eV": 2.99}, "at the fixed atoms of charge −1": {"vertical_level_eV": 0.26, "relaxation_energy_eV": 1.96}, "eV in a cell of twice the area": 2.28}}], "U = E(q+1) + E(q−1) − 2E(q), in eV, by q": {"0": {"HSE06": -3.29, "HISS": -3.4, "TASK": -3.37, "r²SCAN": -2.92}}, "charge_states": [{"charge": "+1", "formation_energy_eV": {"HSE06": -3.07, "HISS": -3.65, "r²SCAN": -2.21}, "in_HSE06": {"net_spin_moment_mu_B": 0, "atoms": [{"atom": "H251", "bonds_angstrom": {"O115": 1.012}, "iao_charge": 0.36}], "new_bonds_angstrom": {"O115–H251": 1.01, "O119–Al146": 2.27}, "largest_move_of_a_host_atom_angstrom": {"within 5 Å": 0.38, "beyond": 0.15}, "included_correction_for_periodic_images_eV": 0.1, "near_atoms_angstrom": {"H251": [-0.63, 0.27, -1.26], "O115": [0.3, -0.01, -1.53], "Al139": [-1.98, -0.43, 0.59], "O183": [-0.28, 2.33, -0.37], "O76": [-2.1, 0.61, -0.98], "O174": [-0.92, -1.26, 1.89], "Al165": [0.86, 1.69, -1.65], "O185": [-1.65, -1.86, -0.48], "O239": [2.06, -0.44, 1.41], "Al146": [-0.33, -1.84, -1.8], "O211": [1.01, -2.38, -0.66], "O235": [-1.91, 1.12, 1.54], "Al143": [0.62, -0.62, 2.56], "Al126": [2.39, -1.66, 0.11], "Al147": [-0.71, 2.35, 1.71], "O203": [0.39, 1.36, 2.7], "Al138": [-2.12, 2.51, -0.95]}}, "change of HSE06's formation energy in a cell of twice the area, eV": -0.05, "higher_forms_without_the_electronic_search": {"HSE06": [{"eV_higher": 0.13, "net_spin_moment_mu_B": 0, "new_bonds_angstrom": {"O112–H251": 1.02, "O115–Al139": 1.96}, "broken_bonds_angstrom": {"O112–Al139": 2.85}}], "r²SCAN": [{"eV_higher": 0.04, "net_spin_moment_mu_B": 0, "new_bonds_angstrom": {"O76–H251": 0.98}}, {"eV_higher": 0.09, "net_spin_moment_mu_B": 0, "new_bonds_angstrom": {"O112–H251": 1.03, "O115–Al139": 1.97}, "broken_bonds_angstrom": {"O112–Al139": 2.85}}, {"eV_higher": 0.13, "net_spin_moment_mu_B": 0, "new_bonds_angstrom": {"O76–H251": 0.99, "O119–Al149": 1.94, "Al138–O224": 1.81}, "broken_bonds_angstrom": {"O76–Al138": 2.57, "Al138–O183": 2.86}}, {"eV_higher": 0.16, "net_spin_moment_mu_B": 0, "new_bonds_angstrom": {"O76–H251": 0.97, "Al138–O224": 1.98}, "broken_bonds_angstrom": {"Al138–O183": 2.51}}, {"eV_higher": 0.2, "net_spin_moment_mu_B": 0, "new_bonds_angstrom": {"O185–H251": 0.99}, "broken_bonds_angstrom": {"Al146–O185": 2.37}}, {"eV_higher": 0.33, "net_spin_moment_mu_B": 0, "new_bonds_angstrom": {"O60–Al151": 2.08, "O112–H251": 0.97, "Al151–O212": 2.01}, "broken_bonds_angstrom": {"O112–Al151": 2.94}}]}}, {"charge": "0", "formation_energy_eV": {"HSE06": 2.44, "HISS": 2.52, "r²SCAN": 2.33}, "in_HSE06": {"net_spin_moment_mu_B": 1, "atoms": [{"atom": "H251", "bonds_angstrom": {}, "iao_charge": 0.03}], "largest_move_of_a_host_atom_angstrom": {"within 5 Å": 0.1, "beyond": 0.05}, "hirshfeld_spins": {"H251": 0.38, "O115": 0.22, "Al139": 0.11}, "hyperfine_couplings_MHz": [{"atom": "H251", "isotope": "H-1", "isotropic": 1001.1, "principal_values": [994.2, 996.1, 1012.8]}, {"atom": "O115", "isotope": "O-17", "isotropic": -112.0, "principal_values": [-185.4, -75.7, -74.9]}, {"atom": "O174", "isotope": "O-17", "isotropic": -26.0, "principal_values": [-42.8, -17.6, -17.5]}, {"atom": "Al139", "isotope": "Al-27", "isotropic": 19.7, "principal_values": [12.1, 12.3, 34.8]}], "localised_orbitals": [{"eV": 1.56, "spin": "up", "filling": 1.0, "share_on_the_near_atoms": 0.94, "largest_shares": {"H251": 0.44, "O115": 0.27, "O174": 0.07}}, {"eV": 4.92, "spin": "down", "filling": 0.0, "share_on_the_near_atoms": 0.88, "largest_shares": {"H251": 0.46, "O115": 0.17}}], "included_correction_for_periodic_images_eV": 0.0, "near_atoms_angstrom": {"H251": [0.0, 0.0, 0.0], "O115": [0.58, -0.05, -1.57], "Al139": [-1.92, -0.36, 0.54], "Al146": [-0.3, -1.57, -1.75], "O183": [-0.28, 2.34, -0.35], "Al165": [0.83, 1.65, -1.63], "O185": [-1.66, -1.82, -0.51], "O174": [-0.98, -1.28, 1.93], "O76": [-2.23, 0.68, -0.97], "O239": [2.05, -0.48, 1.4], "Al143": [0.57, -0.61, 2.53], "O211": [0.94, -2.45, -0.71], "O235": [-1.92, 1.14, 1.57], "Al126": [2.31, -1.67, 0.05], "Al147": [-0.7, 2.35, 1.67], "O203": [0.38, 1.35, 2.7], "Al138": [-2.15, 2.52, -0.94]}}, "change of HSE06's formation energy in a cell of twice the area, eV": 0.0, "higher_forms_without_the_electronic_search": {"HSE06": [{"eV_higher": 0.09, "net_spin_moment_mu_B": 1}], "r²SCAN": [{"eV_higher": 0.03, "net_spin_moment_mu_B": 1, "new_bonds_angstrom": {"Al169–H251": 1.9}}, {"eV_higher": 0.06, "net_spin_moment_mu_B": 1, "new_bonds_angstrom": {"O115–Al168": 2.17, "Al169–H251": 1.9}}, {"eV_higher": 0.59, "net_spin_moment_mu_B": 1, "new_bonds_angstrom": {"O115–Al168": 2.06, "O119–Al146": 2.14, "Al149–O205": 2.0, "Al154–O241": 2.06, "Al169–H251": 1.81}, "broken_bonds_angstrom": {"Al137–O241": 2.85, "Al169–O205": 3.54}}]}}, {"charge": "−1", "formation_energy_eV": {"HSE06": 4.67, "HISS": 5.28, "r²SCAN": 3.95}, "in_HSE06": {"net_spin_moment_mu_B": 0, "atoms": [{"atom": "H251", "bonds_angstrom": {"Al146": 1.763, "Al139": 1.813}, "bond_angles_degrees": [95.1], "iao_charge": -0.28}, {"atom": "O96", "bonds_angstrom": {"Al162": 1.741, "Al152": 1.842, "Al172": 1.88}, "bond_angles_degrees": [98.1, 107.0, 137.3], "iao_charge": -0.91, "iao_charge_in_the_clean_stack": -0.87}, {"atom": "Al146", "bonds_angstrom": {"H251": 1.763, "O115": 1.82, "O185": 1.84, "O218": 1.868, "O211": 1.87}, "iao_charge": 1.25, "iao_charge_in_the_clean_stack": 1.33}], "new_bonds_angstrom": {"O115–Al168": 1.94, "Al139–H251": 1.81, "Al146–H251": 1.76}, "broken_bonds_angstrom": {"O96–Al146": 2.8}, "largest_move_of_a_host_atom_angstrom": {"within 5 Å": 0.8, "beyond": 0.21}, "localised_orbitals": [{"eV": 0.95, "spin": "both", "filling": 1.0, "share_on_the_near_atoms": 0.9, "largest_shares": {"H251": 0.44, "O76": 0.14, "O174": 0.08}}], "included_correction_for_periodic_images_eV": 0.08, "near_atoms_angstrom": {"H251": [-0.17, -0.16, -0.01], "Al146": [-0.4, -1.15, -1.45], "Al139": [-1.88, -0.34, 0.58], "O115": [0.64, 0.09, -2.28], "O183": [-0.26, 2.35, -0.4], "O239": [2.04, -0.46, 1.42], "O76": [-2.24, 0.68, -0.98], "O185": [-1.79, -1.82, -0.44], "Al165": [0.82, 1.74, -1.73], "O174": [-1.02, -1.27, 2.02], "O211": [0.89, -2.32, -0.77], "Al143": [0.55, -0.6, 2.53], "O235": [-1.91, 1.17, 1.58], "Al126": [2.29, -1.64, 0.05], "Al147": [-0.69, 2.38, 1.66], "O203": [0.38, 1.39, 2.7], "Al138": [-2.14, 2.52, -0.95], "O218": [-1.62, -1.09, -2.86], "O96": [0.59, -2.42, -3.73], "Al172": [-1.06, -1.83, -4.4], "Al162": [2.28, -2.22, -4.13], "Al152": [0.25, -4.23, -3.75]}}, "change of HSE06's formation energy in a cell of twice the area, eV": 0.06, "higher_forms_without_the_electronic_search": {"HSE06": [{"eV_higher": 0.12, "net_spin_moment_mu_B": 0, "new_bonds_angstrom": {"O115–Al168": 2.02, "Al139–H251": 1.8, "Al143–H251": 1.88}}], "r²SCAN": [{"eV_higher": 0.07, "net_spin_moment_mu_B": 0, "new_bonds_angstrom": {"O115–Al168": 2.03, "Al139–H251": 1.79, "Al143–H251": 1.88}}, {"eV_higher": 0.11, "net_spin_moment_mu_B": 0, "new_bonds_angstrom": {"O115–Al168": 2.08, "Al149–O205": 2.02, "Al166–H251": 1.94, "Al169–H251": 1.6}, "broken_bonds_angstrom": {"Al138–O223": 2.29, "Al169–O205": 3.67}}, {"eV_higher": 0.33, "net_spin_moment_mu_B": 0, "new_bonds_angstrom": {"O115–Al168": 2.05, "Al169–H251": 1.65}}, {"eV_higher": 0.66, "net_spin_moment_mu_B": 0, "new_bonds_angstrom": {"Al166–H251": 1.63}}, {"eV_higher": 0.91, "net_spin_moment_mu_B": 0, "new_bonds_angstrom": {"O115–Al168": 2.08, "Al164–H251": 1.89, "Al166–H251": 1.81}}]}}], "agreement_of_the_functionals": {"formation_energies_of_one_sign": "3 of 3"}, "run_times": ["r²SCAN relaxation in our DFT code, 36 runs (250 to 251 atoms): 46 to 958 s each on 16 vCPUs (AMD EPYC, Intel Xeon).", "search of the defect's forms with the learned potential PET-MAD, 2 runs (251 atoms): 461 to 639 s each on 16 vCPUs (AMD EPYC).", "r²SCAN single point with a search for lower states in our DFT code, 4 runs (250 to 251 atoms): 138 to 313 s each on 16 vCPUs (AMD EPYC, Intel Xeon 6975P-C).", "r²SCAN rough single points on the proposed forms in our DFT code, 6 runs (251 atoms): 110 to 220 s each on 16 vCPUs (AMD EPYC, Intel Xeon).", "relaxations with a learned potential, and not DFT, 6 runs (251 atoms): 9 to 22 s each on one shared H100.", "r²SCAN single point with a search for lower states in our DFT code, 3 runs (251 atoms): 13 to 14 s each on one H100.", "HSE06 relaxation in our DFT code, 7 runs (250 to 251 atoms): 357 to 1,965 s each on 16 vCPUs (AMD EPYC, Intel Xeon).", "HSE06 single point with a search for lower states in our DFT code (250 atoms): 613 s on 32 vCPUs (AMD EPYC).", "HSE06 single point with a search for lower states in our DFT code, 6 runs (251 atoms): 35 to 122 s each on one H100.", "HISS single point with a search for lower states in our DFT code, 3 runs (251 atoms): 48 to 72 s each on one H100.", "HISS single point with a search for lower states in our DFT code (250 atoms): 638 s on 32 vCPUs (AMD EPYC).", "TASK single point with a search for lower states in our DFT code, 3 runs (251 atoms): 13 to 14 s each on one H100.", "TASK single point with a search for lower states in our DFT code (250 atoms): 159 s on 16 vCPUs (AMD EPYC).", "r²SCAN relaxation in our DFT code (250 atoms): 13 s on one H100.", "HSE06 relaxation in our DFT code, 4 runs (500 to 501 atoms): 23 to 75 s each on one H100."]}